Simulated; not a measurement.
{"formula": "Fe2CoSnC", "space_group": "Cmmm", "property": "Bader charges", "method": {"name": "r²SCAN, with Bader's analysis of the density", "program": "our DFT code", "known_error": "In our tests on over 100 crystals, our DFT code's and VASP's mean charges of an element differed by 0.01 e in the median, and by about 0.3 e at most, in perchlorates, where our DFT code's match a calculation with all the electrons."}, "notes": ["A Bader charge is not an oxidation state: in a salt it's usually smaller, and in an alloy it also counts how the atoms share the space.", "Our own script averages the atoms' charges, and gives any maximum of the density on a bond between two like atoms of a non-metal or metalloid to those atoms.", "Electrons between the atoms, as in an electride, count as an atom's unless the density has a maximum there.", "The values leave out spin–orbit coupling.", "The remaining notes are on the crystal's structure and ground state.", "r²SCAN puts the magnetic metals Cr, Fe and Co too low in energy beside many of their compounds, so one that has been made can seem unstable, most of all where that element is among its competing phases. r²SCAN puts grey tin, the reference for Sn, about 0.1 eV per atom too far below white tin, the metal (against the real difference in Mehl et al., arXiv:2010.07168). So a metal's formation energy can be about 0.1 eV too high for each Sn atom, as our fit to measured intermetallics also finds, with a wide scatter. That changes its energy above the hull only where elemental Sn is a competing phase.", "r²SCAN can give a metal moments that are too large, or that the real one lacks, and can choose the wrong order."], "values": {"mean_charges_e": {"Fe": 0.51, "Co": 0.14, "Sn": 0.17, "C": -1.32}, "mean_basin_volumes_Å3": {"Fe": 10.5, "Co": 11.1, "Sn": 17.8, "C": 8.9}}, "structure": {"cell": {"a": 5.32, "b": 5.695, "c": 3.89}, "sites": [["Fe", "4e", 0.25, 0.25, 0], ["Co", "2c", 0.5, 0, 0.5], ["Sn", "2d", 0, 0, 0.5], ["C", "2b", 0.5, 0, 0]], "relaxed_in": "r²SCAN", "starting_structure": "a calculated one from the Alexandria database"}, "ground_state": {"method": "r²SCAN", "program": "our DFT code", "energy_above_hull_meV_per_atom": 265, "magnetic_order": "antiferromagnetic"}, "notes_on_the_results": {"notes": ["The remaining notes are on the crystal's structure and ground state.", "The crystal's relaxation began in space group P4/mmm with 5 atoms in the primitive cell, and didn't keep that symmetry."]}, "run_times": {"this_property": ["Our DFT code, r²SCAN single point with Bader charges (10 atoms, 800 k-points, spin-polarised): 58 s on 16 vCPUs (Intel Xeon)."]}}